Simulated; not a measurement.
{"formula": "Sr2CrVO6", "space_group": "Fm-3m", "property": "magnetic ground state among collinear orders", "method": {"name": "r²SCAN+U (U = 1 eV on Cr and 1 eV on V)", "program": "dft", "known_error": "On oxides and halides with a U in our tests, it told rightly whether a magnet has a net moment or is an antiferromagnet in 158 of 184, missed measured ordered moments by 0.3 μB on average, and gave an order to 10 of 11 that really have none. Its competing phases and elements may have used one too. Put on one zero, their energies agreed within 0.13 meV per atom in nine of ten, but about one magnetic run in fifty ended in another state."}, "notes": ["The moments are spins alone, and a site's is that within a sphere whose radius is about 0.4 of its atom's shortest bond.", "In our tests on oxides, the gap in r²SCAN with a U missed measured ones by 0.5 eV on average, and was about as often too wide as too narrow."], "caution": "Some of these results are doubtful; see the notes after them.", "values": {"magnetic_order": "antiferromagnetic", "kind_of_order_is_decided_in_this_method": true, "net_moment_μB_per_formula_unit": 0.0, "site_moments_μB": {"Cr": [2.26, -2.26], "V": [0.04, -0.04]}, "list_of_orders": [{"order": "the ground state's order (spins opposed in 2/3 of the Cr–Cr pairs at 5.43 Å)", "energy_meV_per_magnetic_atom": -55}, {"order": "spins opposed in half of the Cr–Cr pairs at 5.43 Å", "energy_meV_per_magnetic_atom": -42}, {"order": "parallel spins", "energy_meV_per_magnetic_atom": 0}, {"order": "no moments", "energy_meV_per_magnetic_atom": 2087}]}, "structure": {"cell": {"a": 7.679}, "sites": [["Sr", "8c", 0.25, 0.25, 0.25], ["Cr", "4a", 0, 0, 0], ["V", "4b", 0.5, 0.5, 0.5], ["O", "24e", 0.2556, 0, 0]], "relaxed_in": "r²SCAN+U (U = 1 eV on Cr and 1 eV on V)", "starting_structure": "a calculated one from the Alexandria database"}, "ground_state": {"method": "r²SCAN+U", "program": "dft", "energy_above_hull_meV_per_atom": 50}, "notes_on_the_results": {"notes": ["By their coarse meshes of k-points, the list's energies can be several meV off.", "Spins are opposed in 2/3 of the Cr–Cr pairs at 5.43 Å and in none at 7.68 Å. The spins form alternating (100) layers, 3.8 Å apart.", "This is the lowest state found from four collinear starts. The list's distances and energies, per Cr, are from rougher runs with fewer k-points, on the structure relaxed from parallel spins. With the two compared states relaxed and with the full k-points, this state lies 56 meV per Cr below parallel spins. In the list, the state at +2087 is a metal."]}}